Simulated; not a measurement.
{"property": "capture of carriers at a defect's level", "host": "Hf₀.₅Zr₀.₅O₂ in hafnia's polar orthorhombic form, with Hf and Zr in alternate (001) planes", "formula": "HfZrO4", "space_group": "Pc", "defect": "N on a site of O next to Ta on a site of Hf", "symbol": "N_O–Ta_Hf", "level": "(-2/-3)", "lies_on": "site 3 of O's 4 kinds (2 Hf and 2 Zr at a mean 2.19 Å in the crystal)", "series": ["Capture at the levels of N_O–Ta_Hf in Hf₀.₅Zr₀.₅O₂ in hafnia's polar orthorhombic form, with Hf and Zr in alternate (001) planes", "Capture at the (-2/-3) level of N_O in Hf₀.₅Zr₀.₅O₂ in hafnia's polar orthorhombic form, with Hf and Zr in alternate (001) planes, alone and with a neighbouring defect", "Capture at the (-2/-3) level of Ta_Hf in Hf₀.₅Zr₀.₅O₂ in hafnia's polar orthorhombic form, with Hf and Zr in alternate (001) planes, alone and with a neighbouring defect"], "method": "Every value is calculated by DFT, and not measured, in our plane-wave PAW DFT code. Each is under its method's name: the screened hybrid HSE06; DD-r²SCAN, which is r²SCAN with a share of 1/ε∞ = 0.205 of unscreened exact exchange; the middle-range hybrid HISS; or plain r²SCAN, whose gap is too narrow. The cell has 144 sites, on r²SCAN's lattice, with one mean-value k-point and smooth cutoffs centred on 510 eV (HSE06 and HISS) and 540 eV (DD-r²SCAN and r²SCAN). Each charge's start came from a search of many sites, shapes and spins in r²SCAN and HSE06, on an earlier build. HSE06 relaxed those starts. To find two states that a downhill path joins, one charge's structure is then given the other charge and relaxed. Each method relaxed both states at those spins, and followed each along the line through the minima, with closed shells kept unpolarised. Lower electronic states were searched for at both minima's structures, and not at the other points. The points take a looser SCF tolerance than the default, which moved a test's energy by under 0.2 meV. Where the carrier leaves its orbital on the defect, the difference of the two curves is extended as a straight line. Levels have Kumagai and Oba's correction (Phys. Rev. B 89, 195205), and count from that method's own band edges. The ions beyond the cell are added, as a second vibration that a point charge displaces, to the relaxation energies, Huang–Rhys factors, light, barriers and cross-sections. Cross-sections follow Alkauskas, Yan and Van de Walle (Phys. Rev. B 90, 075202), on each method's anharmonic curves. All take HSE06's electron–phonon coupling with the bands within 26 meV of the edge, uncorrected for the cell's charge, and a point charge's Sommerfeld factor at HSE06's harmonic mean mass. That analysis is by our own code. There is no spin–orbit coupling, dispersion term, vibrational entropy or narrowing of the gap by vibrations.", "lab_check": {"result": "This kind missed most of the marks that were set before it was compared with measurements. Only its levels passed. The figures are HSE06's, mostly for Si, Ge and GaN, and no gate oxide or silicon nitride was checked.", "levels": "Passed in HSE06 and DD-r²SCAN, and missed in the other two. 55 of 57 were found, and missed by 0.13 eV on average (10% of the gap), and by up to 0.67. DD-r²SCAN's missed by 0.13, HISS's by 0.18 and r²SCAN's by 0.28. Differences within a host missed by 0.14 eV, which is 90% of their mean size, though those over 0.2 eV had the right sign in 93% of pairs. The only three in oxides (Ga₂O₃ and ZnO) were all about 0.4 eV too shallow (34 to 71% of their depth). HSE06's gaps of GaN and AlN are 8% too narrow, and the other hybrids' 5 to 16% too wide. Oxides' gaps may be further off.", "relaxation_energies": "Missed. 20 were too large by 0.17 eV on average (53% of the measured mean), as an offset and not a factor, and the other hybrids' were larger still. In GaN about 0.07 eV of that comes from how the measured ones are defined. Changes within a host were good to 28%, and those over 0.1 eV had the right sign in 96% of pairs. Ten phonon energies were 37% too low, largely as they leave out the ions beyond the cell.", "light": "Missed. All 16 energies were too low, by 0.45 eV on average (17%; DD-r²SCAN's missed by 12% and HISS's by 11%) and by up to 1.3 in ZnO, though changes over 0.2 eV within a host all had the right sign. Ten widths in GaN were within 11% on average, but their order was unreliable.", "cross_sections": "Missed badly. 30 of 44 got a value. The 16 that release under three times their relaxation energy were off by a median factor of 10, and by up to 10⁵. The other 14 were off by a median factor of about 6,000, and by up to 10¹⁰ or more, nearly all too low, as were all 7 at attractive centres.", "barriers": "Missed. The cross-sections' own had a value for only 11, which missed by 0.02 eV on average, or as much as their size. Of the 16 classical barriers on the curves, 8 were under 0.1 eV, and the rest were 0.12 to 2.3 eV. So a high barrier or a small cross-section here doesn't show that the real capture is slow."}, "known_error": "A random sample, of 69 levels of 25 defects, was repeated in HSE06 in a cell about twice as large, at one k-point. In gaps over 2 eV the levels moved by 0.3% of the gap on average, the relaxation energies by 1.5% of their mean and the barriers by 5% of theirs. In narrower gaps those were 1.3%, 7% and 27%, the last mostly in a few cases. Cross-sections typically moved under twofold, but at worst by over 10⁵ (in Ge). By the later, fuller set of those repeats, about one in nine distances between the minima, and one in seven Huang–Rhys factors, moved by 10% or more. Searching 26 crossings in all coordinates changed their barriers by about 20% of their mean, and lowered 5 by over 0.1 eV. In a small cell, VASP's HSE06 repeated 172 sums of the two relaxation energies to 0.3% of their mean in the wider gaps, and to 0.5% in the narrower. In one more it ended in another electronic state, and was 55% higher. A barrier that rests on an extended curve is rough. Searching 61 defects again, with three times the random moves, found a lower state at 7 of their 183 stable charges (4%).", "definitions": "Q is the mass-weighted distance along the straight line from the higher charge's minimum (x = 0) to the lower's (x = 1). A charge's relaxation energy is its energy at the other's structure above its own minimum. Its phonon energy is from the cell's curvature along Q about that minimum, and its Huang–Rhys factor counts the phonons in its relaxation. A barrier on the curves is the least classical energy at which the two states meet, with the carrier at its band's edge. Tunnelling or a crossing off the line can make a real activation energy far lower, and a repulsive centre's field adds to it. Marcus's is (released − λ)²/4λ, for the mean relaxation energy λ, where the two are within twofold. A capture is inverted if it releases more than the final charge's relaxation energy. Light's energies are vertical ones, between the level and that band's edge. They're given where they lie in the gap and both charges keep the carrier on the defect, and don't show that it glows. A width is at half height, for a Gaussian. It takes one vibration along the line for all those in the cell, and so is narrower than they would give wherever soft and stiff ones both take part. A cross-section is for direct capture by many phonons alone, into one final structure, and is the coefficient over √(3kT/m), with the density-of-states mass. It leaves out capture through excited or hydrogen-like states, other vibrations, Auger capture and light, so a real one can be far larger. The carrier is taken to be in its band, though many oxides trap holes by themselves. A host's atom between the sites, with an empty site beside it, has sometimes just swung aside by about 1 Å, with its bonds whole. A small v is a vacancy.", "notes_with_values_in_HSE06_unless_they_name_another_method": ["In this host HSE06 traps a hole with no defect, about 0.35 eV from its band's edge. So a defect binds one only by as much as its level is deeper than that.", "Some of these results are doubtful; see the notes after them."], "band_gap_eV": {"HSE06": 5.62, "DD-r²SCAN": 6.33, "HISS": 6.49, "r²SCAN": 4.47}, "level_above_valence_band_eV": {"HSE06": 5.34, "DD-r²SCAN": 5.72, "HISS": 6.07, "r²SCAN": 4.51}, "distance_between_the_minima_u½Å": {"HSE06": 4.89, "DD-r²SCAN": 4.92, "HISS": 4.92, "r²SCAN": 4.93}, "longest_move_of_an_atom_Å": {"HSE06": 0.24, "DD-r²SCAN": 0.25, "HISS": 0.27, "r²SCAN": 0.24}, "part_of_each_relaxation_energy_from_ions_beyond_the_cell_eV": 0.29, "states": [{"charge": -2, "net_spin_μB": 0, "structure_in_HSE06": "One Ta lies 0.38 Å from a 7-fold site of Hf, with 1 N at 1.98 Å and 5 O at 2.06 to 2.24 Å. One N lies on a 4-fold site of O, with 1 Ta at 1.98 Å, 2 Zr at 2.15 to 2.20 Å, 1 Hf at 2.21 Å and 4 O at 2.59 to 2.69 Å. Those two atoms are 1.98 Å apart. Of the host's other atoms, these have drawn together: O–Zr from 3.23 to 2.61 Å.", "relaxation_energy_eV": {"HSE06": 1.0, "DD-r²SCAN": 1.04, "HISS": 1.08, "r²SCAN": 0.93}, "phonon_energy_meV": {"HSE06": 17, "DD-r²SCAN": 18, "HISS": 18, "r²SCAN": 16}, "Huang_Rhys_factor": {"HSE06": 45.0, "DD-r²SCAN": 46.0, "HISS": 47.0, "r²SCAN": 43.0}}, {"charge": -3, "net_spin_μB": 1, "structure_in_HSE06": "One Ta lies 0.50 Å from a 7-fold site of Hf, with 5 O at 2.07 to 2.38 Å and 1 N at 2.09 Å. One N lies on a 4-fold site of O, with 1 Ta at 2.09 Å, 2 Zr at 2.12 to 2.15 Å, 1 Hf at 2.19 Å and 4 O at 2.57 to 2.68 Å. Those two atoms are 2.09 Å apart. Of the host's other atoms, these have drawn together: O–Zr from 3.23 to 2.40 Å.", "relaxation_is_a_rough_one_from_an_extended_curve_in": "HSE06 and r²SCAN", "relaxation_energy_eV": {"HSE06": 0.96, "DD-r²SCAN": 0.99, "HISS": 1.02, "r²SCAN": 0.92}, "phonon_energy_meV": {"HSE06": 19, "DD-r²SCAN": 20, "HISS": 20, "r²SCAN": 18}, "Huang_Rhys_factor": {"HSE06": 39.0, "DD-r²SCAN": 39.0, "HISS": 41.0, "r²SCAN": 38.0}}], "electron_capture": {"reaction": "N_O–Ta_Hf(-2) + e⁻ → N_O–Ta_Hf(-3)", "centre": "repulsive", "energy_released_eV": {"HSE06": 0.28, "DD-r²SCAN": 0.61, "HISS": 0.43, "r²SCAN": -0.05}, "barrier_on_the_curves_eV": {"DD-r²SCAN": 0.05}, "Marcus's_barrier_eV": {"HSE06": 0.13, "DD-r²SCAN": 0.04, "HISS": 0.09, "r²SCAN": 0.26}, "absorbed_light_that_frees_the_carrier_eV": {"HSE06": 1.27, "DD-r²SCAN": 1.65, "HISS": 1.51, "r²SCAN": 0.89}, "direct_multiphonon_cross_section_at_300_K_cm²": {"HSE06": 8.2e-21, "DD-r²SCAN": 4.5e-19, "HISS": 3.3e-20, "r²SCAN": 3.6e-23}, "its_range_among_the_hybrids_in_decades": 1.7, "in_HSE06": {"coupling_eV_per_u½Å": 0.0094, "coupling_taken_at": "N_O–Ta_Hf(-3)", "Sommerfeld_factor_at_300_K": 0.0004, "coefficient_at_300_K_cm³_per_s": 7.1e-14, "cross_section_cm²": {"150 K": 3.2e-23, "450 K": 9e-20}, "its_activation_energy_near_300_K_eV": 0.17}}, "hole_capture": {"reaction": "N_O–Ta_Hf(-3) + h⁺ → N_O–Ta_Hf(-2)", "centre": "attractive", "energy_released_eV": {"HSE06": 5.34, "DD-r²SCAN": 5.72, "HISS": 6.07, "r²SCAN": 4.51}, "barrier_on_the_curves_eV": {"HSE06": "over 2.5", "DD-r²SCAN": "over 2.5", "HISS": "over 2.5", "r²SCAN": "over 2.5"}, "Marcus's_barrier_eV": {"HSE06": "over 2.5", "DD-r²SCAN": "over 2.5", "HISS": "over 2.5", "r²SCAN": "over 2.5"}, "emitted_light_eV": {"HSE06": 4.35, "DD-r²SCAN": 4.68, "HISS": 4.99, "r²SCAN": 3.58}, "its_width_at_0_K_eV": {"HSE06": 0.43, "DD-r²SCAN": 0.44, "HISS": 0.44, "r²SCAN": 0.43}, "doubts_on_the_cross_section": "In HSE06 the capture releases over three times its relaxation energy, where one vibration gives far too little, and other routes usually take over. An attractive centre often captures much faster through its hydrogen-like states.", "direct_multiphonon_cross_section_at_300_K_cm²": {"HSE06": "under 1e-24", "DD-r²SCAN": "under 1e-24", "HISS": "under 1e-24", "r²SCAN": "under 1e-24"}, "in_HSE06": {"coupling_eV_per_u½Å": 0.025, "coupling_taken_at": "N_O–Ta_Hf(-3)", "Sommerfeld_factor_at_300_K": 27.0}}, "agreement_between_methods": {"the_level_lies": {"in the gap's upper half": "HSE06, DD-r²SCAN and HISS", "outside the gap": "r²SCAN"}, "the_lower_barrier_on_the_curves_is": {"the electron's": "HSE06, DD-r²SCAN, HISS and r²SCAN"}, "the_electron's_capture_is": {"not inverted": "HSE06, DD-r²SCAN, HISS and r²SCAN"}, "the_hole's_capture_is": {"inverted": "HSE06, DD-r²SCAN, HISS and r²SCAN"}, "range_of_λ_among_the_hybrids_as_percent_of_its_mean": 7}, "atoms_in_HSE06": {"orbital_that_takes_the_carrier": "By Löwdin's projections at x = 0.5 and one k-point, which can make like atoms differ, it has 58% on Ta1 (mostly d) and 7% on Hf2 (mostly d), and 3% on the half of the atoms that is furthest from the defect.", "bonds_and_near_distances_that_change_most_Å_from_-2_to_-3": ["O2–Zr3 2.614 → 2.395", "Hf2–O10 2.128 → 2.341", "O5–Ta1 2.237 → 2.385", "O8–Ta1 2.883 → 3.004", "O9–Hf2 2.360 → 2.476", "Ta1–N1 1.976 → 2.086"], "columns": "atom | place at x = 0, in Å from the defect's middle | move to x = 1, in Å | moments at x = 0 and 1, in μB | Bader charges likewise", "nearest_atoms": ["Ta1 | -0.35 0.64 0.66 | 0.07 0.18 0.02 | 0.00 0.55 | 2.32 1.92", "N1 | 0.35 -0.64 -0.66 | 0.03 0.04 -0.02 | 0.00 0.02 | -1.75 -1.76", "O1 | -0.26 1.58 2.49 | -0.07 -0.10 0.19 | 0.00 0.03 | -1.36 -1.36", "O2 | 0.87 1.93 -0.50 | -0.06 0.06 -0.23 | 0.00 0.04 | -1.38 -1.38", "O3 | -1.57 2.21 -0.08 | -0.02 0.04 0.01 | 0.00 0.03 | -1.37 -1.37", "Zr1 | -1.03 -1.69 -1.93 | 0.03 0.03 0.02 | 0.00 0.02 | 2.70 2.69", "O4 | 0.46 -0.92 1.91 | 0.03 0.08 -0.04 | 0.00 0.01 | -1.38 -1.38", "Zr2 | 1.56 0.59 -2.03 | -0.02 -0.03 -0.04 | 0.00 0.03 | 2.70 2.67", "Hf1 | 1.91 -1.67 0.52 | -0.02 0.02 -0.03 | 0.00 0.02 | 2.71 2.71", "O5 | -2.05 -0.35 1.72 | -0.03 0.02 0.02 | 0.00 0.01 | -1.38 -1.37", "O6 | 0.55 -0.76 -3.30 | -0.01 -0.01 -0.04 | 0.00 0.00 | -1.39 -1.39", "O7 | 3.02 -0.34 -0.76 | 0.02 -0.01 -0.02 | 0.00 0.00 | -1.40 -1.40", "O8 | -2.48 -0.56 -0.86 | 0.01 0.01 0.00 | 0.00 0.00 | -1.34 -1.34", "Hf2 | 1.94 3.30 0.56 | -0.10 -0.19 0.10 | 0.00 0.11 | 2.75 2.56", "Zr3 | -0.96 3.18 -1.88 | 0.04 -0.02 0.00 | 0.00 0.01 | 2.73 2.73", "O9 | 0.30 4.42 -0.72 | -0.04 0.02 0.01 | 0.00 0.00 | -1.38 -1.37", "O10 | 2.96 4.66 -0.72 | -0.01 -0.03 0.00 | 0.00 0.00 | -1.39 -1.40"]}, "curves_in_HSE06": {"columns": "x | Q in u½Å | the cell's energy in eV above its own minimum, of N_O–Ta_Hf(-2) | of N_O–Ta_Hf(-3). Brackets mark a point that the curve leaves out, as one charge's electrons are changing their state there or before it, and a dash one that wasn't obtained.", "points": ["-1.40 | -6.84 | 2.629 | (3.095)", "-1.08 | -5.29 | 1.431 | (1.919)", "-0.76 | -3.72 | 0.639 | (1.148)", "-0.44 | -2.13 | 0.186 | (0.713)", "0.00 | 0.00 | 0.000 | (0.540)", "0.25 | 1.22 | 0.048 | 0.418", "0.50 | 2.44 | 0.181 | 0.213", "0.75 | 3.66 | 0.395 | 0.060", "1.00 | 4.89 | 0.712 | 0.000", "1.39 | 6.80 | 1.495 | 0.187", "1.69 | 8.25 | 2.405 | 0.630", "1.99 | 9.74 | 3.705 | 1.427", "2.30 | 11.22 | 5.425 | 2.629"]}, "host_crystal": {"primitive_cell_Å": ["0.0000 5.0511 0.0000", "-0.0077 0.0000 5.0781", "5.2654 0.0000 -0.0080"], "supercell_matrix": [[-2, 1, -1], [1, -2, -1], [-1, -2, 1]], "nearest_image_Å": 12.5, "means_over_directions_in_r²SCAN": {"optical_permittivity": 4.88, "static_permittivity": 23.6, "mean_longitudinal_optical_phonon_meV": 83}, "masses_of_one_band_and_valley_in_HSE06": {"electron": {"density_of_states": 1.8, "harmonic_mean": 1.8}, "hole": {"density_of_states": 2.5, "harmonic_mean": 1.7}}}, "notes_on_the_results": {"notes_with_values_in_HSE06_unless_they_name_another_method": ["N_O–Ta_Hf(-3) is never the lowest charge (a negative U), by at least 0.02 eV: -2 and -4 are equal at 5.32 eV from the valence band's edge.", "In r²SCAN the level lies outside the gap, so one of the two charges would give up its carrier to a band."]}, "run_times": ["HSE06 relaxation and search for lower electronic states in our DFT code, 3 runs (144 atoms): 43 to 50 s each on one H100.", "HSE06 in our DFT code: both charges' relaxations, the points of both curves, and the searches for lower electronic states (144 atoms): 265 s on one H100.", "HSE06 relaxation of the perfect supercell, and band edges in the primitive cell, in our DFT code (144 atoms): 24 s on one H200.", "HSE06 electron–phonon couplings with the band edges in our DFT code (144 atoms): 110 s on one H100.", "DD-r²SCAN in our DFT code: both charges' relaxations, the points of both curves, and the searches for lower electronic states (144 atoms): 307 s on one H100.", "DD-r²SCAN relaxation of the perfect supercell, and band edges in the primitive cell, in our DFT code (144 atoms): 24 s on one H200.", "HISS in our DFT code: both charges' relaxations, the points of both curves, and the searches for lower electronic states (144 atoms): 366 s on one H100.", "HISS relaxation of the perfect supercell, and band edges in the primitive cell, in our DFT code (144 atoms): 34 s on one H200.", "r²SCAN in our DFT code: both charges' relaxations, the points of both curves, and the searches for lower electronic states (144 atoms): 1,647 s on 32 vCPUs (AMD EPYC 9755).", "r²SCAN relaxation of the perfect supercell, and band edges in the primitive cell, in our DFT code (144 atoms): 17 s on 32 vCPUs (AMD EPYC)."]}